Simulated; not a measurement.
{"formula": "Ni3(AsO4)2", "space_group": "Cmce", "property": "magnetic ordering temperature, exchange couplings and magnons", "method": {"name": "r²SCAN+U (U = 2.4 eV on Ni) fit to collinear orders' energies, with a classical Monte Carlo", "program": "The DFT code and UppASD 6.0.2", "known_error": "On oxides and fluorides with a U it was mostly too low, and came within a quarter of the measured ordering temperature for 7 of 9 in our first test but only 1 of 11 in a second, where it gave 0.1 to 2 times the measured one, and it was far too high for a ferromagnetic iodide."}, "notes": ["These values belong to the calculated collinear order, which may well not be the real one, and another order would have others.", "The couplings are from the energies of collinear orders, with the relaxed crystal held. 25 runs were made, in cells of up to 52 atoms. The k-meshes have 16 to 45 points.", "The model leaves out anisotropy, which can hold a collinear order against a small gain.", "The Curie–Weiss temperature is much rougher than an ordering temperature, and can have the wrong sign where couplings compete.", "A coupling's neighbours are the number of such pairs that an atom of its first site has, on average.", "With the same couplings, quantum spins S would have mean-field and Curie–Weiss temperatures (S + 1)/S times as large as these classical ones.", "With a U the couplings and magnons may still be too strong. Classical spins order too low, which can hide that in the temperature.", "An element's sites are numbered as they come in the structure.", "The remaining notes are on the crystal's structure and ground state.", "In our tests on oxides of divalent Mn or Ni, the gap in r²SCAN with a U was mostly too narrow, by up to 1.8 eV.", "r²SCAN+U can choose the wrong magnetic order, or give one to a crystal that really has none."], "caution": "Some of these results are doubtful; see the notes after them.", "values": {"curie_temperature_K": null, "mean_field_temperature_K": null, "curie_weiss_temperature_K": -19, "model_keeps_the_order": false, "magnon_bandwidth_meV": null, "mean_spins_with_what_they_induce_μB": {"Ni1": 2.0, "Ni2": 2.0}, "chief_couplings": [{"pair": "Ni1–Ni2", "distance_Å": 2.94, "neighbours": 4, "spins": "half opposed", "J_meV": 1.04}, {"pair": "Ni1–Ni2", "distance_Å": 4.85, "neighbours": 4, "spins": "half opposed", "J_meV": 0.18}, {"pair": "Ni1–Ni2", "distance_Å": 5.12, "neighbours": 4, "spins": "half opposed", "J_meV": 0.18}, {"pair": "Ni1–Ni2", "distance_Å": 6.41, "neighbours": 4, "spins": "half opposed", "J_meV": -0.14}, {"pair": "Ni2–Ni2", "distance_Å": 2.96, "neighbours": 2, "spins": "parallel", "J_meV": 1.22}, {"pair": "Ni2–Ni2", "distance_Å": 4.86, "neighbours": 2, "spins": "opposed", "J_meV": 0.2}, {"pair": "Ni2–Ni2", "distance_Å": 5.07, "neighbours": 2, "spins": "opposed", "J_meV": 0.24}, {"pair": "Ni2–Ni2", "distance_Å": 5.64, "neighbours": 2, "spins": "parallel", "J_meV": -1.67}, {"pair": "Ni2–Ni2", "distance_Å": 5.7, "neighbours": 4, "spins": "opposed", "J_meV": -1.11}, {"pair": "Ni2–Ni2", "distance_Å": 5.88, "neighbours": 2, "spins": "opposed", "J_meV": -2.42}, {"pair": "Ni2–Ni2", "distance_Å": 5.88, "neighbours": 2, "spins": "opposed", "J_meV": -0.35}, {"pair": "Ni2–Ni2", "distance_Å": 5.93, "neighbours": 2, "spins": "parallel", "J_meV": -0.27}, {"pair": "Ni1–Ni1", "distance_Å": 5.05, "neighbours": 4, "spins": "parallel", "J_meV": 0.29}, {"pair": "Ni1–Ni1", "distance_Å": 5.93, "neighbours": 2, "spins": "parallel", "J_meV": -2.42}]}, "structure": {"cell": {"a": 5.929, "b": 11.277, "c": 8.177}, "sites": [["Ni", "4a", 0, 0, 0], ["Ni", "8e", 0.25, 0.1332, 0.25], ["As", "8f", 0, 0.1241, 0.6156], ["O", "8f", 0, 0.0021, 0.7487], ["O", "8f", 0, 0.2468, 0.7338], ["O", "16g", 0.2362, 0.1207, 0.5001]], "relaxed_in": "r²SCAN+U (U = 2.4 eV on Ni)", "starting_structure": "a measured one from the Crystallography Open Database"}, "ground_state": {"method": "r²SCAN+U", "program": "dft", "energy_above_hull_meV_per_atom": 0, "magnetic_order": "ferrimagnetic", "kind_of_order_is_decided_in_this_method": false}, "notes_on_the_results": {"notes": ["They are fitted to E = −Σ J e·e over pairs of unit vectors, so a positive J favours parallel spins. There are 16 couplings, out to 6.4 Å, which take in those of longer bonds. Of the couplings, 2 are too small to tell from none, and taken as none. The fit misses the energies by 0.05 meV per spin, where those energies span 9.1 meV per spin. One of the orders lies 0.43 meV per spin below the calculated order.", "All of one atom's couplings add up to: Ni1 −3.66, Ni2 +7.64 meV. In such a sum each counts as positive where it favours this order. In the model, parallel spins lie 4.4 meV per spin above this order, with the structure held.", "Cooled in UppASD, the model ends in a spiral or canted state, 1.8 meV per spin below this order. That gain is 48.5% of the cooled state's energy. In that state the Ni2–Ni2 pairs at 5.64 Å that are parallel in this order have a mean cosine of −0.01, and the Ni1–Ni1 pairs at 5.93 Å that are parallel in this order have a mean cosine of −0.95.", "In a classical Monte Carlo (UppASD) the cooled state orders at 18 K, against 33 K in mean field. Since that state isn't the collinear order that was calculated, neither of its temperatures is given as a value. In a ferrimagnet the Curie–Weiss temperature describes only the susceptibility far above the transition, and says little about the transition itself.", "The remaining notes are on the crystal's structure and ground state.", "The magnetic order is undecided, since the lowest states are too close to rank with confidence."]}, "run_times": {"this_property": ["r²SCAN+U single point, 4 runs (26 atoms, 45 k-points, spin-polarised): 24 to 44 s each on 4 vCPUs (AMD EPYC), summing to 2.3 min.", "r²SCAN+U single point, 21 runs (spin-polarised): from 13 s (26 atoms, 45 k-points) to 30 s (52 atoms, 24 k-points) on 16 vCPUs (AMD EPYC), summing to 7.5 min.", "UppASD, classical Heisenberg Monte Carlo temperature scan with the model's ground state (6 spins and 74 couplings per cell, supercells of some thousands of spins): 48 s on 16 vCPUs (AMD EPYC).", "Together these used 2.4 vCPU-hours."]}}